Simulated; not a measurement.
{"formula": "Gd2SiO5", "space_group": "P2_1/c", "property": "surface energy and band edges", "of": {"face": "(0 1 0)", "termination": "O, with GdO at 0.89 Å beneath it as cut"}, "method": {"name": "r²SCAN on a slab, with HSE06 for the band edges that are marked so", "program": "dft", "known_error": "Magnets with a gap are untested, and on ten faces of other crystals ionisation energies were on average 0.8 eV too low in r²SCAN and 0.4 eV off in HSE06, and up to 1.7 and 1.1 too low."}, "notes": ["The slab was started in the crystal's magnetic order, and no other was tried at the face.", "The band edges are the crystal's own, and leave out the face's states in the gap.", "The moments are sizes, for each element's outermost atoms, however deep those lie. Each is within a sphere whose radius is about 0.4 of its atom's shortest bond, so a change in that bond at the face changes the value by that alone.", "The cut isn't flat, but goes round some atoms.", "The cut breaks 20.4 Gd–O (2.30 to 2.68 Å) bonds per nm², for the two new faces together.", "The slab's atoms weren't shaken in DFT, so any distortion that orders the orbitals at the face may have been missed. In our tests with a U on six faces whose ions have a choice of orbitals, shaking lowered two surface energies, by 12 and 23%.", "The slab is bare and stoichiometric. A learned potential (PET-OMat, with Tb for Gd) chose its cut and starting positions, from which r²SCAN relaxed it, with its middle held. A reconstruction may have been missed.", "The remaining notes are on the crystal's structure and ground state.", "The gap in r²SCAN is typically 20 to 30% too narrow, by our tests.", "r²SCAN can choose the wrong magnetic order, or give one to a crystal that really has none."], "caution": "The crystal's structure or ground state is in some doubt; see the notes after the results.", "structure": {"cell": {"a": 9.137, "b": 7.047, "c": 6.748, "beta": 107.44}, "sites": [["Gd", "4e", 0.0257, 0.1246, 0.2338], ["Gd", "4e", 0.3858, 0.1464, 0.0831], ["Si", "4e", 0.2979, 0.5867, 0.039], ["O", "4e", 0.1152, 0.637, 0.9925], ["O", "4e", 0.1165, 0.1203, 0.9479], ["O", "4e", 0.2949, 0.0695, 0.356], ["O", "4e", 0.3666, 0.0427, 0.7452], ["O", "4e", 0.404, 0.7313, 0.5494]], "relaxed_in": "r²SCAN", "starting_structure": "a calculated one from the Materials Project", "slab": {"atoms": 96, "thickness_A": 21.1, "surface_cell": {"a": 6.75, "b": 9.14, "gamma": 72.6}}}, "values": {"surface_energy_J_per_m2": 1.02, "ionisation_energy_eV": 6.74, "electron_affinity_eV": 1.98, "ionisation_energy_hse06_eV": 7.53, "electron_affinity_hse06_eV": 1.03, "gap_at_face_eV": 4.16, "filled_surface_states_above_valence_top_eV": 0.45, "empty_surface_states_below_conduction_bottom_eV": 0.14, "tensile_surface_stress_averaged_over_directions_N_per_m": 0.8, "outer_atoms_move_out_from_slab_middle_A": {"O": -0.1}, "moment_within_spheres_of_topmost_atoms_μB": {"Gd": 6.83}, "their_moment_within_spheres_in_the_crystal_μB": {"Gd": 6.87}}, "ground_state": {"method": "r²SCAN", "program": "dft", "energy_above_hull_meV_per_atom": 0, "magnetic_order": "antiferromagnetic", "kind_of_order_is_decided_in_this_method": false}, "notes_on_the_results": {"notes": ["The remaining notes are on the crystal's structure and ground state.", "The magnetic order is undecided, since the lowest states are too close to rank with confidence.", "The gap depends on the order: in r²SCAN and on the same k-points, another state, with a net moment of 3.5 μB per formula unit, has a gap that is 0.08 eV narrower."]}, "run_times": {"this_property": ["The learned potential PET-OMat, first guess at the structure, which DFT may not use (32 atoms): 14 s on 4 vCPUs (AMD EPYC).", "The learned potential PET-OMat, screening and relaxations of candidate slabs, 4 runs: from 2.6 min (at most 96 atoms, 1 face) to 15 min (at most 96 atoms, 12 faces) on 16 vCPUs, summing to 28 min.", "r²SCAN relaxation in a fixed cell, 6 runs (spin-polarised, cell with vacuum): from 13 min (64 atoms, 9 k-points, 7 steps) to 39 min (96 atoms, 6 k-points, 8 steps) on 16 vCPUs, summing to 2.3 h.", "r²SCAN single point, 12 runs (spin-polarised): from 45 s (32 atoms, 36 k-points) to 10 min (96 atoms, 9 k-points, cell with vacuum) on 16 vCPUs, summing to 41 min.", "r²SCAN single point with band energies, 5 runs (spin-polarised): from 31 s (32 atoms, 3×3×3 k-mesh, bands at 1 k-point) to 35 min (96 atoms, 9 k-points, bands at 17 k-points, cell with vacuum) on 16 vCPUs, summing to 83 min.", "HSE06 single point with band energies (32 atoms, 18 k-points, bands at 1 k-point, spin-polarised): 6.3 min on 16 vCPUs (AMD EPYC).", "HSE06 single point, unfinished (64 atoms, 4 k-points, spin-polarised, cell with vacuum): 5.0 h on 16 vCPUs (AMD EPYC).", "HSE06 single point, 2 runs (64 atoms, 4 k-points, spin-polarised, cell with vacuum): 42 to 50 min each on 32 vCPUs (AMD EPYC).", "Together these used 208 vCPU-hours.", "These runs were for 3 cuts of its faces together."]}}